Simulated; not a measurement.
{"formula": "C12H10Br4Hg2N4", "space_group": "P-1", "property": "Seebeck coefficient against doping and temperature", "of": {"carriers": "holes"}, "method": {"name": "Boltzmann equation at a constant relaxation time, on r²SCAN's bands with spin–orbit coupling and without rVV10", "program": "The DFT code and BoltzTraP2 26.3.1", "known_error": "In our only tests with gaps over 1 eV in r²SCAN, on three oxides and TiCoSb, whose gaps reach 2.2 eV, it fell short of all 14 measured coefficients, typically by a third. Our checks add no k-points between the lines that a note describes, so a value can occasionally be off by several times what they show, above all where many bands cross near an edge, as in a supercell."}, "notes": ["Each mass is that of one parabolic band with as many holes and the same conductivity or Seebeck coefficient.", "The values without an axis are for grains of all orientations side by side. In so low a symmetry the axes are the conductivity's principal ones, which are found anew at each doping and temperature.", "While one sign of carrier conducts, the coefficient depends on how the relaxation time changes with energy, and not on its length. The second set of values has scattering in proportion to the density of states, which in doped crystals missed measurements by more, nearly always falling short, and sometimes had the wrong sign.", "Doping only moves the Fermi level in the static crystal's bands, which is crude at 10²¹ per cm³. Phonon drag and polarons are left out, and whether the crystal can be so doped or so heated isn't calculated.", "The remaining notes are on the crystal's structure and ground state.", "The gap in r²SCAN+rVV10 is typically 20 to 30% too narrow, by our tests."], "caution": "Some of these results are doubtful; see the notes after them.", "structure": {"cell": {"a": 4.033, "b": 9.188, "c": 11.744, "alpha": 87.91, "beta": 88.44, "gamma": 87.64}, "sites": [["Hg", "2i", 0.1071, 0.1309, 0.217], ["C", "2i", -0.0017, 0.8317, 0.3554], ["C", "2i", 0.026, 0.6842, 0.3873], ["C", "2i", 0.1976, 0.589, 0.3161], ["C", "2i", 0.3023, 0.7929, 0.1884], ["C", "2i", 0.3391, 0.6445, 0.2153], ["C", "2i", 0.453, 0.8484, 0.0828], ["N", "2i", 0.1302, 0.8843, 0.2581], ["N", "2i", 0.423, 0.9838, 0.0518], ["H", "2i", 0.0894, 0.3515, 0.5327], ["H", "2i", 0.1357, 0.0908, 0.5911], ["H", "2i", 0.2238, 0.4732, 0.337], ["H", "2i", 0.4055, 0.2294, 0.9691], ["H", "2i", 0.4757, 0.5738, 0.1571], ["Br", "2i", 0.0672, 0.6488, 0.904], ["Br", "2i", 0.4505, 0.8206, 0.6199]], "relaxed_in": "r²SCAN+rVV10", "starting_structure": "a measured one from the Crystallography Open Database"}, "values": {"net_doping_per_cm3": [1e+18, 1e+19, 1e+20, 1e+21], "seebeck_coefficient_microvolt_per_K": {"300 K": [700, 501, 303, 109], "600 K": [756, 558, 359, 162], "900 K": [789, 591, 392, 195]}, "seebeck_coefficient_with_scattering_by_density_of_states_microvolt_per_K": {"300 K": [685, 486, 289, 95], "600 K": [745, 546, 348, 153], "900 K": [782, 583, 385, 189]}, "seebeck_coefficient_by_axis_microvolt_per_K": {"best conducting": {"300 K": [696, 498, 299, 101], "600 K": [746, 548, 349, 154], "900 K": [783, 584, 386, 193]}, "second": {"300 K": [701, 503, 307, 128], "600 K": [778, 580, 382, 182], "900 K": [804, 606, 407, 201]}, "third": {"300 K": [717, 519, 319, 113], "600 K": [755, 556, 357, 154], "900 K": [781, 583, 384, 185]}}, "conductivity_over_relaxation_time_1e18_per_ohm_m_s": {"300 K": [0.0054, 0.054, 0.53, 4.5], "600 K": [0.0041, 0.04, 0.4, 3.6], "900 K": [0.0033, 0.033, 0.32, 3.0]}, "conductivity_over_relaxation_time_by_axis_1e18_per_ohm_m_s": {"best conducting": {"300 K": [0.011, 0.11, 1.0, 8.7], "600 K": [0.0075, 0.075, 0.74, 6.5], "900 K": [0.0058, 0.058, 0.57, 5.2]}, "second": {"300 K": [0.004, 0.04, 0.39, 3.5], "600 K": [0.0033, 0.033, 0.33, 3.1], "900 K": [0.003, 0.03, 0.29, 2.7]}, "third": {"300 K": [0.0017, 0.017, 0.17, 1.4], "600 K": [0.0014, 0.014, 0.13, 1.2], "900 K": [0.0011, 0.011, 0.11, 0.94]}}, "undoped_seebeck_coefficient_microvolt_per_K": {"900 K": -4}, "undoped_seebeck_coefficient_with_scattering_by_density_of_states_microvolt_per_K": {"900 K": -215}, "undoped_seebeck_coefficient_by_axis_microvolt_per_K": {"best conducting": {"900 K": -181}, "second": {"900 K": 686}, "third": {"900 K": -596}}, "undoped_conductivity_over_relaxation_time_1e18_per_ohm_m_s": {"900 K": 5e-05}, "undoped_conductivity_over_relaxation_time_by_axis_1e18_per_ohm_m_s": {"best conducting": {"900 K": 6.5e-05}, "second": {"900 K": 4.8e-05}, "third": {"900 K": 3.6e-05}}, "undoped_carriers_of_each_sign_per_cm3": {"900 K": 7400000000000000.0}, "fermi_level_below_the_valence_band_top_eV": {"300 K": [-0.16, -0.1, -0.04, 0.04], "600 K": [-0.36, -0.24, -0.12, 0.01], "900 K": [-0.58, -0.4, -0.22, -0.03]}, "conductivity_mass_in_electron_masses": {"300 K": [5.2, 5.2, 5.3, 6.2], "600 K": [7.0, 7.0, 7.0, 7.9], "900 K": [8.6, 8.6, 8.7, 9.5]}, "seebeck_mass_in_electron_masses": {"300 K": [4.9, 4.9, 4.8, 4.0], "600 K": [3.8, 3.8, 3.8, 3.4], "900 K": [3.3, 3.3, 3.3, 3.1]}, "highest_power_factor_over_relaxation_time_1e10_W_per_m_K2_s": {"300 K": 6.9, "600 K": 9.6, "900 K": 11}, "doping_at_that_power_factor_per_cm3": {"300 K": 4e+20, "600 K": 7e+20, "900 K": 1e+21}, "seebeck_coefficient_at_that_power_factor_microvolt_per_K": {"300 K": 182, "600 K": 188, "900 K": 195}, "gap_of_these_bands_eV": 1.89}, "ground_state": {"method": "r²SCAN+rVV10", "program": "dft", "energy_above_hull_meV_per_atom": 279, "magnetic_order": "none"}, "notes_on_the_results": {"notes": ["The holes are so heavy that they may hop rather than move in bands, which the calculation assumes.", "The bands have a gap of 1.89 eV, against a gap of 1.93 eV without spin–orbit coupling.", "Within 0.3 eV of their top, the valence bands have maxima at the zone-boundary point k = (0, 0.5, 0.5) (one valley) and at Γ (one valley, 0.07 eV lower). Here k is in the reciprocal axes of the conventional cell. Valleys with a barrier of under 15 meV between them count as one. Where two bands cross, the interpolation can make the crossing look like a valley.", "The sums count the calculated bands' states within 1.2 eV of the band edges, with BoltzTraP2's limit on the Fermi function's argument (fd._FD_XMAX) set to 60. For the second set, our script finds the mean squared velocity at each energy in bins of 0.005 meV, on up to eight randomly shifted k-meshes.", "BoltzTraP2 interpolated the bands from 484 k-points that symmetry leaves distinct, and misses further points near the edges by about 1 meV. The crystal's lattice planes lie up to 11.7 Å apart, so each k-point near a band edge was put on a line of 12 across the zone, at right angles to those planes. As a check, the sums were repeated with lines of half as many, and with a Fourier series that is smoother from one line to the next, each time with other random shifts. That changes the given tables of Seebeck coefficients and conductivities by 2% or less, with a coefficient's size taken as at least 86 μV/K and at most 500.", "The undoped values hang on the gap, and the coefficient above all on the assumption that electrons and holes have the same relaxation time. At 900 K they hold only for a perfect crystal, since a real one's defects can outnumber so few carriers. At 300 and 600 K so few carriers cross the gap that they aren't given.", "The highest power factor is sought among the dopings of 10¹⁷ to 10²¹ per cm³ that give the coefficient the carriers' own sign, and leave the Fermi level within 0.5 eV of the gap. At 900 K it is still rising at one of those limits."]}, "run_times": {"this_property": ["r²SCAN single point (32 atoms, 20 k-points): 14 s on 4 vCPUs (AMD EPYC).", "r²SCAN single point (32 atoms, 96 k-points): 20 s on 16 vCPUs (AMD EPYC).", "r²SCAN single point with band energies, 3 runs (32 atoms, 20 k-points): from 8 s (bands at 37 k-points) to 15 s (bands at 107 k-points) on 16 vCPUs (AMD EPYC), summing to 31 s.", "r²SCAN+SOC single point with band energies, 2 runs (32 atoms, 20 k-points): 31 s (bands at 50 k-points) and 74 s (bands at 150 k-points) on 16 vCPUs (AMD EPYC).", "r²SCAN+SOC single point with band energies, 2 runs (32 atoms, 20 k-points, bands at 165 k-points): 1.8 to 4.6 min each on 16 vCPUs (Intel Xeon).", "BoltzTraP2, band interpolation and Boltzmann transport, 3 runs (32 atoms, 14 bands): from 9 s (244 irreducible k-points) to 15 s (484 irreducible k-points) on 4 vCPUs (AMD EPYC), summing to 37 s.", "BoltzTraP2, band interpolation and search for valleys (32 atoms, 14 bands, 160 irreducible k-points): 3 s on 4 vCPUs (AMD EPYC).", "Together these used 2.5 vCPU-hours."]}}